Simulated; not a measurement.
{"formula": "LaSnTe", "space_group": "P4/nmm", "property": "Bader charges", "method": {"name": "r²SCAN+rVV10, with Bader's analysis of the density", "program": "our DFT code", "known_error": "In our tests on over 100 crystals, our DFT code's and VASP's mean charges of an element differed by 0.01 e in the median, and by about 0.3 e at most, in perchlorates, where our DFT code's match a calculation with all the electrons."}, "notes": ["A Bader charge is not an oxidation state: in a salt it's usually smaller, and in an alloy it also counts how the atoms share the space.", "Our own script averages the atoms' charges, and gives any maximum of the density on a bond between two like atoms of a non-metal or metalloid to those atoms.", "Electrons between the atoms, as in an electride, count as an atom's unless the density has a maximum there.", "The values leave out spin–orbit coupling."], "structure": {"origin_choice": 2, "cell": {"a": 4.37, "c": 9.866}, "sites": [["La", "2c", 0.25, 0.25, 0.2841], ["Sn", "2a", 0.75, 0.25, 0], ["Te", "2c", 0.25, 0.25, 0.6266]], "relaxed_in": "r²SCAN+rVV10", "starting_structure": "a calculated one from the Alexandria database"}, "values": {"mean_charges_e": {"La": 1.59, "Sn": -0.46, "Te": -1.13}, "mean_basin_volumes_Å3": {"La": 23.1, "Sn": 32.5, "Te": 38.7}}, "ground_state": {"method": "r²SCAN+rVV10", "program": "our DFT code", "energy_above_hull_meV_per_atom": 49, "magnetic_order": "none"}, "run_times": {"this_property": ["Our DFT code, r²SCAN+rVV10 single point with Bader charges (6 atoms, 486 k-points): 21 s on 4 vCPUs (AMD EPYC)."]}}